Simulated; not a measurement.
{"property": "hyperfine couplings of a paramagnetic defect, as ESR and ENDOR would see them", "host": "monoclinic ZrO₂", "formula": "ZrO2", "defect": "N on a site of O next to Nb on a site of Zr", "symbol": "N_O–Nb_Zr", "charge": 1, "spin_S": "1/2", "lies_on": "site 2 of O's 2 kinds (3 Zr at a mean 2.09 Å in the crystal)", "method": "Every coupling is calculated by DFT, and not measured, in the plane-wave PAW program VASP 6.6.1 (a patched build), with the tensors as in Szász, Hornos, Marsman and Gali (Phys. Rev. B 88, 075202). Each is under its method's name: the screened hybrid HSE06; DD-PBE0, an unscreened hybrid with a share of 1/ε∞ = 0.206 of exact exchange (with ε∞ from r²SCAN in our DFT code); the meta-GGA r²SCAN; or the GGA PBEsol. With less exact exchange a trapped carrier tends to spread further. The cell has 144 sites, on r²SCAN's lattice from our DFT code, with the Γ point alone, a cutoff of 400 eV and the PAW files N, Nb_sv, O and Zr_sv_GW. The starting structure and the spin came from an earlier search over sites, shapes and spins, in r²SCAN and HSE06 in our DFT code. HSE06 relaxed it at that spin, aiming at forces under 0.05 eV/Å. Each method was then made self-consistent at that one structure and spin, from HSE06's orbitals. The contact term includes VASP's perturbative term for the core's polarisation at N, Nb and O, which VASP finds with a GGA's potential in every method. It leaves out the frozen core's polarisation at Zr. The calculation is scalar-relativistic, with no spin–orbit coupling, and so has no g shift and no orbital term. It has no vibrations either. Nuclear spins, moments and abundances are from EasySpin's table, after Stone (IAEA INDC(NDS)-0658 and 0650).", "lab_check": "For transition-metal guests' own nuclei, the method missed its check against 28 measured couplings: HSE06's median error in a coupling's size was 39%, with 8 within 30%. DD-PBE0's was 39%, r²SCAN's 51% and PBEsol's 48%. Even the 16 d³ and d⁵ ions of V to Fe, which have little orbital moment, were all too small in size in HSE06, by 30 to 57%. The 5 d⁷ and d⁸ ions of Co, Ni and Cu, whose orbital term is left out, were all too large, by 15 to 216%. For nuclei other than transition-metal guests' own, the method passed its check against 73 measured couplings of 45 centres: HSE06's median error in a coupling's size was 7%, with 65 within 30%. DD-PBE0's was 7%, r²SCAN's 10% and PBEsol's 19%. HSE06's median error in 16 measured quadrupole couplings' sizes was 8%, and 58 of 71 centres had the point group of their source's model. Signs weren't checked, and many of the measured values were read from abstracts or from others' tables. Another 8 measured centres have no finished calculation.", "known_error": "In tests in HSE06 on a few centres, the largest coupling of the atom with the most spin changed by up to 7% in a cell twice as large (5 centres, in SiC, AlN, Si₃N₄ and HfO₂), by up to 3% with a higher cutoff and finer grids (9 centres), and by under 1% when relaxed further (10). In the first two of those tests, weaker couplings changed by up to 11% and 6%. All of those were at the Γ point. For five more centres in smaller cells of InGaZnO₄, In₂O₃ and ZnO, three of them at a mean-value point, the higher cutoff and finer grids changed none by over 4%. In narrower gaps the spin reaches further, and the errors are larger: for Se⁺ in Si, in PBEsol, 512 sites on a mesh changed the nearest Si's coupling by about 20%, and a weaker one by over a factor of two. Each PAW file was tested on a few small radicals or free ions, against all-electron X2C in PySCF in the same functional, with the coupling's operator by our own code. Each isotope below has VASP's error in a for the worst test with s-like spin, and for the worst with pure p or d spin, whose a comes from polarisation alone, where there was such a test. Those errors are percentages of the all-electron HSE06 value, and a positive one lies on the side away from zero. With p or d spin, much of r²SCAN's and PBEsol's difference from HSE06 in a is this error in the core's treatment, so b and the atoms' spins compare the functionals more fairly. The field gradients weren't tested in that way. Quadrupole couplings of B, Zn, Ga, Ge and In may be somewhat off. Searching 61 defects again, with three times the random moves, found a lower state at 7 of their 183 stable charges (4%).", "definitions": "Couplings are for H = S·A·I, with the state's whole spin S, and include the sign of the isotope's magnetic moment. The isotropic part a is the contact term. The axial part b is half of the dipolar principal value of largest size, so an axial tensor has a + 2b along its axis and a − b across it. At g = 2, 28.0 MHz splits a line by 1 mT. Vzz is the electric field gradient's principal value of largest size, and η is |Vxx − Vyy|/|Vzz|. In the methods other than HSE06, b and Vzz are from the principal values whose axes lie nearest to HSE06's. An atom's spin is the net spin, in electrons, of all the space that is nearer to it than to any other atom, so a vacancy's is shared among its neighbours. The parts by angular momentum are those within its PAW sphere, which misses much of a diffuse orbital and can take in some of a neighbour's. Places are in Å from the defect's middle. They and the axes are in the Cartesian frame of the primitive cell below. A small v is a vacancy.", "notes": ["In the search this charge was never the lowest, at any Fermi level in the gap, so it would be seen only out of equilibrium, as after light or irradiation.", "A small a of Zr is rough, and wasn't used in finding the point group. The couplings were calculated with VASP's fine grid doubled. "], "structure_in_HSE06": {"in_words": "One N lies on a 3-fold site of O, with 1 Nb at 2.02 Å, 2 Zr at 2.19 to 2.25 Å and 7 O at 2.54 to 2.82 Å. One Nb lies on a 7-fold site of Zr, with 6 O at 1.91 to 2.23 Å and 1 N at 2.02 Å. Those two atoms are 2.02 Å apart.", "atoms_as_element_x_y_z_spin": ["N 0.82 0.57 0.13 0.84", "Nb -0.82 -0.57 -0.13 -0.02", "O 0.40 -1.88 -0.80 0.07", "O -2.31 -1.61 0.82 0.00", "O -1.45 0.88 -1.46 0.00", "O -0.06 -1.19 1.73 0.01", "O -1.88 -1.57 -1.74 0.00", "Zr 2.18 2.14 -0.57 0.00", "O -1.83 1.00 1.09 0.02", "Zr 1.69 -0.09 2.10 -0.01", "O 3.23 1.05 1.09 0.01", "O 1.41 1.45 -2.47 0.01", "O 0.51 1.42 2.79 0.03", "O 0.43 3.19 -0.84 0.02"]}, "spin_on_all_atoms_by_element": {"HSE06": {"N": 0.84, "Nb": -0.02, "O": 0.19, "Zr": -0.01}, "DD-PBE0": {"N": 0.83, "Nb": -0.02, "O": 0.2, "Zr": 0.0}, "r²SCAN": {"N": 0.82, "Nb": -0.02, "O": 0.22, "Zr": -0.01}, "PBEsol": {"N": 0.74, "Nb": -0.02, "O": 0.28, "Zr": 0.0}}, "isotopes": {"¹⁴N": {"I": "1", "γ/2π_MHz/T": 3.078, "Q_barn": 0.02044, "natural_abundance_percent": 99.632, "tests_on_radicals": {"with s-like spin": {"all_electron_a_in_HSE06_MHz": 127, "VASP's_error_percent": {"HSE06": 2, "r²SCAN": 13, "PBEsol": 5}}, "with pure p spin": {"all_electron_a_in_HSE06_MHz": 26.2, "VASP's_error_percent": {"HSE06": 6, "r²SCAN": 67, "PBEsol": 22}}, "VASP's_error_in_b_in_HSE06_percent": 3}}, "⁹³Nb": {"I": "9/2", "γ/2π_MHz/T": 10.452, "Q_barn": -0.32, "natural_abundance_percent": 100.0, "tests_on_radicals": {"with pure d spin": {"all_electron_a_in_HSE06_MHz": -672, "VASP's_error_percent": {"HSE06": -18, "r²SCAN": -32, "PBEsol": -20}}}}, "¹⁷O": {"I": "5/2", "γ/2π_MHz/T": -5.774, "Q_barn": -0.0256, "natural_abundance_percent": 0.038, "tests_on_radicals": {"with s-like spin": {"all_electron_a_in_HSE06_MHz": -275, "VASP's_error_percent": {"HSE06": 3, "r²SCAN": 15, "PBEsol": 6}}, "with pure p spin": {"all_electron_a_in_HSE06_MHz": -58.8, "VASP's_error_percent": {"HSE06": 5, "r²SCAN": 69, "PBEsol": 19}}, "VASP's_error_in_b_in_HSE06_percent": 2}}, "⁹¹Zr": {"I": "5/2", "γ/2π_MHz/T": -3.975, "Q_barn": -0.176, "natural_abundance_percent": 11.22, "tests_on_radicals": {"with pure d spin": {"all_electron_a_in_HSE06_MHz": 241, "VASP's_error_percent": {"HSE06": 16, "r²SCAN": 58}}, "with s-like spin": {"all_electron_a_in_HSE06_MHz": -255, "VASP's_error_percent": {"HSE06": -12, "r²SCAN": -9, "PBEsol": -10}}, "VASP's_error_in_b_in_HSE06_percent": 0}}}, "about_the_shells": "No symmetry was imposed on the runs. The approximate point group has those of the crystal's operations that keep the nearby atoms within 0.07 Å (0.2 Å in a flexible network, if its bonds match), and the main spins and their couplings within 15%, in HSE06 or on a mesh if one was run. Spins and tensors are averaged over it, since the supercell and its k-point often have less symmetry than the defect. Where they split like nuclei by more than that, the group found is too low. A shell is the nuclei of one element that lie about as far from the defect's middle and whose principal values match within about 5% of the largest, by symmetry or by chance. Its values are their mean, and its place, neighbours and axis are those of one of them. Only the defect's own atoms, those with the most spin and the most strongly coupled are given, and none that lies nearly as close to the defect's image in the next cell. The values are for one frozen structure, whose spin can be gathered on fewer atoms than ESR finds. A real centre that hops or tunnels between like distortions shows their average, and one on another of the host's sites may differ.", "approximate_point_group": "C1", "shells": [{"nucleus": "¹⁴N", "count": 1, "role": "the defect's own and the one with the most spin in HSE06", "place_Å": "0.82 0.57 0.13", "neighbours": "1 Nb at 2.02 Å and 2 Zr at 2.19 to 2.25 Å", "spin_on_each_atom": {"HSE06": 0.842, "DD-PBE0": 0.831, "r²SCAN": 0.817, "PBEsol": 0.737}, "spin_in_its_sphere_in_HSE06": {"s": 0.017, "p": 0.519}, "isotropic_a_MHz": {"HSE06": 18.7, "DD-PBE0": 17.5, "r²SCAN": 42.3, "PBEsol": 13.9}, "core's_part_of_a_in_HSE06_MHz": -37.4, "axial_b_MHz": {"HSE06": 36.1, "DD-PBE0": 35.8, "r²SCAN": 35.9, "PBEsol": 31.5}, "principal_values_in_HSE06_MHz": [90.9, -17.7, -17.1], "axis_of_b_in_HSE06": "-0.54 0.71 0.44", "quadrupole_coupling_eQVzz/h_MHz": {"HSE06": 6.05, "DD-PBE0": 6.03, "r²SCAN": 5.93, "PBEsol": 5.6}, "η_in_HSE06": 0.19}, {"nucleus": "⁹³Nb", "count": 1, "role": "the defect's own", "place_Å": "-0.82 -0.57 -0.13", "from_the_nearest_atom_with_the_most_spin_Å": 2.02, "neighbours": "6 O at 1.91 to 2.23 Å and 1 N at 2.02 Å", "spin_on_each_atom": {"HSE06": -0.023, "DD-PBE0": -0.022, "r²SCAN": -0.025, "PBEsol": -0.017}, "spin_in_its_sphere_in_HSE06": {"s": -0.002, "p": -0.001, "d": -0.028}, "isotropic_a_MHz": {"HSE06": -46.1, "DD-PBE0": -44.9, "r²SCAN": -50.3, "PBEsol": -39.1}, "core's_part_of_a_in_HSE06_MHz": 1.49, "axial_b_MHz": {"HSE06": -2.92, "DD-PBE0": -2.83, "r²SCAN": -2.72, "PBEsol": -2.2}, "principal_values_in_HSE06_MHz": [-52.0, -45.6, -40.9], "quadrupole_coupling_eQVzz/h_MHz": {"HSE06": 55.2, "DD-PBE0": 55.3, "r²SCAN": 53.4, "PBEsol": 56.1}, "η_in_HSE06": 0.95}, {"nucleus": "¹⁷O", "count": 1, "place_Å": "0.40 -1.88 -0.80", "from_the_nearest_atom_with_the_most_spin_Å": 2.66, "neighbours": "1 Nb at 1.91 Å and 2 Zr at 2.18 to 2.26 Å", "spin_on_each_atom": {"HSE06": 0.066, "DD-PBE0": 0.067, "r²SCAN": 0.07, "PBEsol": 0.082}, "spin_in_its_sphere_in_HSE06": {"s": 0.002, "p": 0.057}, "isotropic_a_MHz": {"HSE06": -15.1, "DD-PBE0": -14.4, "r²SCAN": -18.2, "PBEsol": -11.3}, "core's_part_of_a_in_HSE06_MHz": 9.39, "axial_b_MHz": {"HSE06": -11.0, "DD-PBE0": -11.3, "r²SCAN": -11.7, "PBEsol": -12.8}, "principal_values_in_HSE06_MHz": [-37.2, -4.49, -3.69], "axis_of_b_in_HSE06": "0.53 0.85 0.03", "quadrupole_coupling_eQVzz/h_MHz": {"HSE06": -1.47, "DD-PBE0": -1.44, "r²SCAN": -1.4, "PBEsol": -1.37}, "η_in_HSE06": 0.91}, {"nucleus": "¹⁷O", "count": 1, "place_Å": "0.51 1.42 2.79", "from_the_nearest_atom_with_the_most_spin_Å": 2.81, "neighbours": "3 Zr at 2.03 to 2.18 Å", "spin_on_each_atom": {"HSE06": 0.028, "DD-PBE0": 0.029, "r²SCAN": 0.033, "PBEsol": 0.041}, "spin_in_its_sphere_in_HSE06": {"s": 0.001, "p": 0.024}, "isotropic_a_MHz": {"HSE06": -9.03, "DD-PBE0": -8.74, "r²SCAN": -10.7, "PBEsol": -7.48}, "core's_part_of_a_in_HSE06_MHz": 3.93, "axial_b_MHz": {"HSE06": -4.86, "DD-PBE0": -5.03, "r²SCAN": -5.57, "PBEsol": -6.44}, "principal_values_in_HSE06_MHz": [-18.7, -4.32, -4.02], "axis_of_b_in_HSE06": "-0.12 -0.08 0.99", "quadrupole_coupling_eQVzz/h_MHz": {"HSE06": -0.8, "DD-PBE0": -0.8, "r²SCAN": -0.8, "PBEsol": -0.91}, "η_in_HSE06": 0.89}, {"nucleus": "¹⁷O", "count": 1, "place_Å": "-1.83 1.00 1.09", "from_the_nearest_atom_with_the_most_spin_Å": 2.85, "neighbours": "3 Zr at 2.19 to 2.28 Å and 1 Nb at 2.23 Å", "spin_on_each_atom": {"HSE06": 0.023, "DD-PBE0": 0.024, "r²SCAN": 0.025, "PBEsol": 0.029}, "spin_in_its_sphere_in_HSE06": {"s": 0.001, "p": 0.018}, "isotropic_a_MHz": {"HSE06": -8.8, "DD-PBE0": -8.48, "r²SCAN": -9.68, "PBEsol": -6.55}, "core's_part_of_a_in_HSE06_MHz": 2.99, "axial_b_MHz": {"HSE06": -3.95, "DD-PBE0": -4.03, "r²SCAN": -4.35, "PBEsol": -4.53}, "principal_values_in_HSE06_MHz": [-16.7, -4.92, -4.78], "axis_of_b_in_HSE06": "0.96 -0.03 -0.27", "quadrupole_coupling_eQVzz/h_MHz": {"HSE06": -1.78, "DD-PBE0": -1.76, "r²SCAN": -1.73, "PBEsol": -1.72}, "η_in_HSE06": 0.48}, {"nucleus": "⁹¹Zr", "count": 1, "place_Å": "2.18 2.14 -0.57", "from_the_nearest_atom_with_the_most_spin_Å": 2.19, "neighbours": "6 O at 2.06 to 2.25 Å and 1 N at 2.19 Å", "spin_on_each_atom": {"HSE06": 0.001, "DD-PBE0": 0.002, "r²SCAN": -0.001, "PBEsol": 0.003}, "spin_in_its_sphere_in_HSE06": {"s": -0.002, "d": -0.003, "f": 0.001}, "isotropic_a_MHz": {"HSE06": 11.3, "DD-PBE0": 11.1, "r²SCAN": 12.2, "PBEsol": 9.26}, "axial_b_MHz": {"HSE06": -1.23, "DD-PBE0": -1.22, "r²SCAN": -1.18, "PBEsol": -1.08}, "principal_values_in_HSE06_MHz": [12.9, 12.2, 8.89], "axis_of_b_in_HSE06": "-0.46 0.57 0.67", "quadrupole_coupling_eQVzz/h_MHz": {"HSE06": -25.4, "DD-PBE0": -25.3, "r²SCAN": -24.9, "PBEsol": -24.3}, "η_in_HSE06": 0.33}, {"nucleus": "¹⁷O", "count": 1, "place_Å": "0.43 3.19 -0.84", "from_the_nearest_atom_with_the_most_spin_Å": 2.82, "neighbours": "3 Zr at 2.06 to 2.15 Å", "spin_on_each_atom": {"HSE06": 0.021, "DD-PBE0": 0.023, "r²SCAN": 0.026, "PBEsol": 0.033}, "spin_in_its_sphere_in_HSE06": {"s": 0.001, "p": 0.018}, "isotropic_a_MHz": {"HSE06": -5.14, "DD-PBE0": -4.95, "r²SCAN": -6.6, "PBEsol": -4.04}, "core's_part_of_a_in_HSE06_MHz": 2.95, "axial_b_MHz": {"HSE06": -3.72, "DD-PBE0": -3.89, "r²SCAN": -4.4, "PBEsol": -5.23}, "principal_values_in_HSE06_MHz": [-12.6, -1.51, -1.33], "axis_of_b_in_HSE06": "0.25 0.82 -0.52", "quadrupole_coupling_eQVzz/h_MHz": {"HSE06": 0.58, "DD-PBE0": 0.59, "r²SCAN": 0.66, "PBEsol": 0.73}, "η_in_HSE06": 0.86}, {"nucleus": "⁹¹Zr", "count": 1, "place_Å": "1.69 -0.09 2.10", "from_the_nearest_atom_with_the_most_spin_Å": 2.25, "neighbours": "6 O at 2.03 to 2.27 Å and 1 N at 2.25 Å", "spin_on_each_atom": {"HSE06": -0.008, "DD-PBE0": -0.007, "r²SCAN": -0.009, "PBEsol": -0.007}, "spin_in_its_sphere_in_HSE06": {"s": -0.002, "d": -0.008}, "isotropic_a_MHz": {"HSE06": 8.24, "DD-PBE0": 8.23, "r²SCAN": 9.18, "PBEsol": 6.73}, "axial_b_MHz": {"HSE06": 0.49, "DD-PBE0": 0.47, "r²SCAN": 0.52, "PBEsol": 0.33}, "principal_values_in_HSE06_MHz": [9.23, 8.1, 7.4], "axis_of_b_in_HSE06": "-0.35 0.69 -0.63", "quadrupole_coupling_eQVzz/h_MHz": {"HSE06": -26.7, "DD-PBE0": -26.7, "r²SCAN": -26.6, "PBEsol": -26.2}, "η_in_HSE06": 0.55}], "agreement_between_methods": {"about": "Each is against HSE06. The overlap is 1 − Σ|s − s′|/Σ(|s| + |s′|) over all atoms, and is 1 where their spins are the same. The counts and the mean are over the shells above that have a principal value of 5 MHz or more in HSE06, and the mean is of the changes' sizes, in the principal value whose axis lies nearest to that of HSE06's largest. DD-PBE0 has nearly HSE06's share of exact exchange in this host, so their agreement is little test.", "DD-PBE0": {"overlap_of_the_atoms'_spins": 0.99, "shells_with_the_same_sign_of_a": "8 of 8", "same_strongest_shell": true, "mean_change_in_the_largest_principal_value_percent": 1}, "r²SCAN": {"overlap_of_the_atoms'_spins": 0.97, "shells_with_the_same_sign_of_a": "8 of 8", "same_strongest_shell": true, "mean_change_in_the_largest_principal_value_percent": 14}, "PBEsol": {"overlap_of_the_atoms'_spins": 0.9, "shells_with_the_same_sign_of_a": "8 of 8", "same_strongest_shell": true, "mean_change_in_the_largest_principal_value_percent": 13}}, "host_crystal": {"space_group": "P2_1/c", "primitive_cell_Å": ["5.1534 0.0000 -0.0098", "0.0000 5.2249 0.0000", "-0.8617 0.0000 5.2606"], "supercell_matrix": [[-1, -2, -1], [1, -2, 1], [-2, 1, 1]], "nearest_image_Å": 12.5}, "run_times": ["a rough start in PBEsol or PBEsol+U, an HSE06 relaxation, and the couplings in HSE06 and then in the three other methods, in VASP (144 atoms): 6,311 s on 16 vCPUs (Intel Xeon)."]}